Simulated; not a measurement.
{"material": "rutile TiO₂, as a (101) film strained 50% of the way to the lattice of IrO₂", "wanted": "its permittivity, soft modes and gap, as a capacitor's dielectric", "series": ["rutile TiO₂, as a (hkl) film strained 50% of the way to the lattice of IrO₂: the film's plane changes", "rutile TiO₂, as a (101) film strained 50% of the way to the lattice of an electrode: the electrode changes", "rutile TiO₂, as a (101) film strained towards the lattice of IrO₂: the share of the misfit changes"], "method": "Plane-wave PAW DFT in VASP 6.6.1 (a patched build, r10), at 0 K and without spin, in a neutral periodic cell, Ti₈O₁₆. It has a cutoff of 600 eV, mostly the GW potentials, a correction for Pulay stress, and 16 k-points, moved a quarter of a step off Γ. The learned potential PET-MAD searched for distortions from 33 shaken starts, and PBEsol relaxed its lowest minimum. Each functional relaxed the atoms and the lattice itself, and went on downhill wherever a vibration at Γ was unstable, alone or with a strain, whose stiffness was taken from the learned potential. So only distortions with this cell's period were tried. The film is a bulk cell with no surfaces, which can stretch and shear out of its plane. Its strain is counted from the stress-free cell's lattice in the same functional, made tetragonal at its own volume, and is positive in tension. The electrode gives only its lattice, which is relaxed in that functional without spin. The misfit is between the two crystals' lattices, each averaged to its ideal phase's symmetry. Force constants are by central differences: along all 69 directions in PBEsol, and along the soft and polar ones (13 in r²SCAN+rVV10 and 13 in the LDA) in the others, with PBEsol's between the rest. Optical permittivities and Born charges are by perturbation theory, which VASP doesn't have for meta-GGAs. So each permittivity that is labelled r²SCAN+rVV10 has that functional's structure and forces, but PBEsol's optical part and Born charges on that structure. For fields of 1 MV/cm, the atoms are relaxed at fixed strain under the field's forces on their zero-field Born charges, with the symmetry that the field leaves. Gaps are on a finer mesh through Γ. A hybrid's is for the r²SCAN+rVV10 structure, as PBEsol's gap there plus the hybrid's change from it on a coarse mesh. The dielectric-dependent hybrid is PBE0 with its share of exact exchange set to 1 over PBEsol's mean optical permittivity there.", "definitions": "Permittivities are relative and at fixed strain, for one domain with classical ions at 0 K, and have no part from moving walls, hopping defects or carriers. a, b and c are the conventional axes of the ideal rutile structure, as this cell deforms them. Where it shears them, values along a, b and c are along the three perpendicular directions that lie nearest to them. A mean is a third of the trace. A numerical range is for every force constant being 0.1 eV/Å² stiffer or softer, and a permittivity is given as over a value where a direction that carries a dipole is too flat to resolve. The permittivity between two fields is the change in electric displacement over the change in field, each applied to the relaxed cell. An axis's soft mode is the lowest transverse vibration that gives at least a tenth of the ions' permittivity along it, or else the one that gives most. Where several give about a tenth, a slight change in the forces can change which that is. Even with no strain, a film's plane can split equal vibrations, and so their share. A negative frequency is an imaginary one. A polar distortion is one that allows a polarisation which the ions on their ideal sites wouldn't, and may be only a dopant's off-centring. Shifts are from the nearest ideal sites, less the anions' mean shift. Their polarisation has no part from the electrons, and includes that of the atoms that move around a dopant or vacancy, which isn't ferroelectricity. Space groups hold within 0.012 Å, and coordinations are Hoppe's effective ones. A cell's framework is the bonds of the cations on Ti's sites, up to 1.3 times each one's mean length. The cell counts as its phase while it keeps most of the ideal framework's bonds, gains few others, and keeps roughly its shape, so it may be tilted, distorted, or rebuilt around a dopant.", "known_errors": ["Against measurements, where the first method is judged by marks that were set beforehand. In these checks alone, a cell with any polar distortion counts as having a 1/ε of 0, since none of the measured crystals is ferroelectric.", "1/ε of rutile, anatase, SnO₂ and GeO₂ at room temperature, in r²SCAN+rVV10, PBEsol and the LDA: 7 values are off by a mean 27%, 31% and 21%, or with signs −23%, −31% and −19% (mark 20%). That misses.", "1/ε of rutile, titanates and BaZrO₃ under 50 K, in r²SCAN+rVV10, PBEsol and the LDA: 6 values are off by a mean 32%, 49% and 31%, or with signs −27%, −49% and −2.7% (mark 20%). That misses.", "1/ε between undoped oxides or their axes, in r²SCAN+rVV10, PBEsol and the LDA: 20 changes are off by 23%, 24% and 26% of their mean size (mark 50%); the sign is right in 20, 20 and 20 of 20 (mark 80%). That passes. Scored again afterwards, with each polar cell's own permittivity: 20 changes are off by 24%, 26% and 26% of their mean size; the sign is right in 20, 19 and 20 of 20.", "Anatase's soft mode under strain, with no measurement on strained rutile, in r²SCAN+rVV10, PBEsol and the LDA: 3 changes are off by 113%, 121% and 62% of their mean size (mark 50%); the sign is right in 3, 3 and 3 of 3 (mark 100%). That misses.", "SrTiO₃'s permittivity between ±1 MV/cm at room temperature, from a fit that is probably extrapolated, and which of two directions in rutile a field lowers more, in r²SCAN+rVV10, PBEsol and the LDA: 1 value is off by 39%, 54% and 17%, or with signs 39%, 54% and 17% (mark 30%); the sign is right in 1, 1 and 1 of 1 (mark 100%). That misses.", "Undoped oxides' soft modes at room temperature, in r²SCAN+rVV10, PBEsol and the LDA: 11 values are off by a mean 17%, 27% and 15%, or with signs −14%, −27% and −9% (mark 15%). That misses.", "Lattice constants from rutile to RuO₂, IrO₂ and SnO₂, in r²SCAN+rVV10, PBEsol and the LDA: 6 changes are off by 10%, 17% and 16% of their mean size (mark 20%); the sign is right in 6, 6 and 6 of 6 (mark 100%). That passes.", "Undoped oxides' lattice constants at room temperature, in r²SCAN+rVV10, PBEsol and the LDA: 12 values are off by a mean 0.2%, 0.3% and 1.2%, or with signs −0.2%, −0.3% and −1.2% (mark 0.5%). That passes.", "Undoped oxides' optical permittivity, which for the first method is PBEsol's on its structure, in r²SCAN+rVV10, PBEsol and the LDA: 7 values are off by a mean 15%, 16% and 15%, or with signs 15%, 16% and 15% (mark 10%). That misses.", "Undoped oxides' gaps, mostly optical ones, in HSE06, the dielectric-dependent hybrid, r²SCAN+rVV10, PBEsol and the LDA: 18 values are off by a mean 8%, 6%, 29%, 42% and 40%, or with signs −2.6%, 3.0%, −29%, −42% and −40% (mark 10%); 11 changes are off by 38%, 20%, 38%, 48% and 43% of their mean size (mark 50%); the sign is right in 10, 11, 10, 9 and 10 of 11 (mark 80%). That passes.", "Undoped rutile TiO₂ is much too soft here. Its permittivity in r²SCAN+rVV10 is about 270 along a and 440 along c, against a measured 90 and 167 at room temperature, and 115 and 251 at 4 K (Samara and Peercy). So it probably turns polar too readily with strain or dopants. In PBEsol even the stress-free crystal distorts, by its vibration at (½, ½, ¼), which the real one doesn't.", "A ferroelectric cell's permittivity is that of one frozen domain. So a dopant or strain that makes it more polar can lower it here, and yet raise it at room temperature, by bringing the Curie point nearer. No such permittivity has a check against measurements.", "A finer k-mesh moved a soft mode's force constant by up to 0.1 eV/Å² in rutile, anatase and SrTiO₃, which is about 3% of a permittivity of 100, and 30% of one of 1,000. Equivalent axes can differ by as much. Four cases were repeated whole on finer meshes, which moved their gaps by under 1%.", "In the first 63 repeats in Quantum ESPRESSO, with other potentials, PBEsol's 1/ε differed by a median 3%. Soft crystals differed more: KTaO₃'s permittivity was about 330 here and 2,500 there, and BaO's 109 and 75.", "The learned potential slightly favours polar forms. Of the first 135 cells that were searched again from another seed, two ended lower, by 1 and 4 meV per formula unit. "], "static_permittivity_normal_to_the_film": {"r²SCAN+rVV10": 357, "PBEsol": 850, "LDA": 276}, "static_permittivity_along_a_b_c": {"r²SCAN+rVV10": [264, 206, 369], "PBEsol": [429, 285, 900], "LDA": [202, 159, 291]}, "mean_static_permittivity": {"r²SCAN+rVV10": 280, "PBEsol": 540, "LDA": 217}, "principal_static_permittivities": {"r²SCAN+rVV10": [206, 260, 373], "PBEsol": [285, 410, 920], "LDA": [159, 200, 292]}, "optical_permittivity_along_a_b_c": {"PBEsol on the r²SCAN+rVV10 structure": [7.5, 7.37, 8.83], "PBEsol": [7.46, 7.33, 8.83], "LDA": [7.54, 7.4, 8.85]}, "normal to the film": {"static_permittivity's_numerical_range": {"r²SCAN+rVV10": [333, 385], "PBEsol": [730, 1040], "LDA": [261, 291]}, "permittivity_between_fields_of_±1_MV_per_cm": {"r²SCAN+rVV10": 263, "PBEsol": 345, "LDA": 230}, "polarisation_gained_in_each_field_uC_per_cm2": {"r²SCAN+rVV10": [23.23, 23.23], "PBEsol": [30.43, 30.43], "LDA": [20.27, 20.27]}, "energy_stored_in_each_field_J_per_cm3": {"r²SCAN+rVV10": [10.11, 10.11], "PBEsol": [10.69, 10.69], "LDA": [9.22, 9.22]}}, "soft_mode_along_a_b_c_per_cm": {"r²SCAN+rVV10": [111, 126, 111], "PBEsol": [72, 106, 72], "LDA": [127, 143, 127]}, "its_share_of_the_ions'_permittivity": {"r²SCAN+rVV10": [0.68, 0.97, 0.37], "PBEsol": [0.18, 0.97, 0.92], "LDA": [0.76, 0.96, 0.26]}, "the_cell's_lowest_and_highest_optical_vibration_per_cm": {"PBEsol": [17, 802]}, "gap_eV": {"r²SCAN+rVV10": 2.23, "PBEsol": 1.87, "LDA": 1.85, "HSE06": 3.43, "dielectric-dependent hybrid": 3.02}, "dielectric-dependent_hybrid's_share_of_exact_exchange": 0.127, "space_group": {"r²SCAN+rVV10": "P2_1/c", "PBEsol": "P2_1/c", "LDA": "P2_1/c"}, "a_b_c_A": {"r²SCAN+rVV10": [4.606, 4.529, 2.955], "PBEsol": [4.614, 4.533, 2.944], "LDA": [4.577, 4.496, 2.923]}, "angles_deg": {"r²SCAN+rVV10": [90.0, 89.8, 90.0], "PBEsol": [90.0, 89.7, 90.0], "LDA": [90.0, 89.8, 90.0]}, "volume_per_formula_unit_A3": {"r²SCAN+rVV10": 30.82, "PBEsol": 30.79, "LDA": 30.07}, "mean_polar_shift_of_Ti_along_a_b_c_A": {"r²SCAN+rVV10": [0.0, 0.0, 0.0], "PBEsol": [0.0, 0.0, 0.0], "LDA": [0.0, 0.0, 0.0]}, "as_a_film": {"normal_along_a_b_c": [0.54, 0.0, 0.84], "electrode's_a_c_A": {"r²SCAN+rVV10": [4.474, 3.161], "PBEsol": [4.472, 3.154], "LDA": [4.44, 3.14]}, "strain_of_a_c_that_sets_the_plane_percent": {"r²SCAN+rVV10": [-1.2, 3.56], "PBEsol": [-1.31, 3.66], "LDA": [-1.23, 3.78]}, "mean_stress_in_the_plane_GPa": {"r²SCAN+rVV10": -1.7, "PBEsol": -1.8, "LDA": -1.6}, "energy_over_the_stress-free_cell_meV_per_formula_unit": {"r²SCAN+rVV10": 2.3, "PBEsol": 2.7, "LDA": 2.0}}, "what_explains_them_in_r²SCAN+rVV10": {"by_element": {"Ti": {"mean_bond_A": 1.952, "shortest_bond_A": 1.944, "coordination": 6.0, "largest_shift_A": 0.0, "mean_PBEsol_born_charge_along_a_b_c_e": [6.4, 6.24, 7.63]}, "O": {"largest_shift_A": 0.03, "mean_PBEsol_born_charge_along_a_b_c_e": [-3.2, -3.12, -3.82]}}, "framework's_bonds": {"ideal": 48, "lost": 0, "new": 0}, "valence_edge": {"over_the_mean_potential_at_the_oxygen_cores_eV": 122.79, "elements'_shares": {"O": 0.97}}, "conduction_edge": {"over_the_mean_potential_at_the_oxygen_cores_eV": 125.01, "elements'_shares": {"Ti": 0.96}}}, "changes": {"from": "rutile TiO₂, as a (101) film at 0% biaxial strain", "1000 over the static permittivity normal to the film": {"r²SCAN+rVV10": 0.2, "PBEsol": -0.2, "LDA": 0.2, "methods_agree_on_the_sign": "too close to tell"}, "1000 over the mean static permittivity": {"r²SCAN+rVV10": 0.5, "PBEsol": -0.2, "LDA": 0.5, "methods_agree_on_the_sign": "too close to tell"}, "the permittivity between fields of ±1 MV/cm normal to the film": {"r²SCAN+rVV10": -10.0, "PBEsol": -21.0, "LDA": -8.0, "methods_agree_on_the_sign": "yes"}, "the gap, in eV": {"r²SCAN+rVV10": 0.02, "PBEsol": 0.0, "LDA": 0.01, "HSE06": 0.03, "dielectric-dependent hybrid": 0.02, "methods_agree_on_the_sign": "too close to tell"}}, "r²SCAN+rVV10_structure": {"cell_A": [[4.605, 4.529, -0.101], [4.605, -4.529, -0.101], [-4.758, 0.0, -5.807]], "fractional_positions": {"Ti": "0.3750 0.8750 0.7500; 0.1250 0.6250 0.2500; 0.8750 0.3750 0.7500; 0.2500 0.2500 0.5000; 0.6250 0.1250 0.2500; 0.0000 0.0000 0.0000; 0.7500 0.7500 0.5000; 0.5000 0.5000 0.0000", "O": "0.3792 0.1790 0.7497; 0.3708 0.5710 0.7503; 0.0540 0.7542 0.4997; 0.4460 0.7458 0.5003; 0.1208 0.3210 0.2503; 0.1292 0.9290 0.2497; 0.1960 0.4958 0.0003; 0.8708 0.0710 0.7503; 0.8792 0.6790 0.7497; 0.5540 0.2542 0.4997; 0.9460 0.2458 0.5003; 0.6292 0.4290 0.2497; 0.3040 0.0042 0.9997; 0.6960 0.9958 0.0003; 0.6208 0.8210 0.2503; 0.8040 0.5042 0.9997"}}, "notes_on_the_results": {"doubts": ["The functionals differ more than twofold on the static permittivity normal to the film."]}, "run_times": ["a search with the learned potential PET-MAD, 3 runs (12 to 24 atoms): 35 to 63 s each on 16 vCPUs (AMD EPYC).", "PBEsol relaxation in VASP, 7 runs (12 to 24 atoms): 243 to 577 s each on 16 vCPUs (AMD EPYC, Intel Xeon).", "PBEsol forces on displaced atoms in VASP, 10 runs (24 atoms): 411 to 931 s each on 16 vCPUs (AMD EPYC, Intel Xeon).", "r²SCAN+rVV10 relaxation in VASP, 3 runs (12 to 24 atoms): 990 to 1,492 s each on 16 vCPUs (AMD EPYC).", "PBEsol permittivity and Born charges by perturbation theory in VASP, 3 runs (24 atoms): 946 to 1,226 s each on 16 vCPUs (AMD EPYC).", "r²SCAN+rVV10 forces on displaced atoms in VASP, 5 runs (24 atoms): 730 to 1,042 s each on 16 vCPUs (AMD EPYC, Intel Xeon).", "r²SCAN+rVV10 relaxation under constant forces in VASP (24 atoms): 1,365 s on 16 vCPUs (Intel Xeon).", "r²SCAN+rVV10 levels on a fine mesh in VASP (24 atoms): 337 s on 16 vCPUs (Intel Xeon).", "PBEsol relaxation under constant forces in VASP (24 atoms): 411 s on 16 vCPUs (Intel Xeon).", "PBEsol levels on a fine mesh in VASP, 3 runs (24 atoms): 140 to 295 s each on 16 vCPUs (AMD EPYC, Intel Xeon).", "LDA relaxation in VASP, 3 runs (12 to 24 atoms): 277 to 877 s each on 16 vCPUs (AMD EPYC).", "LDA forces on displaced atoms in VASP, 2 runs (24 atoms): 286 to 1,076 s each on 16 vCPUs (AMD EPYC, Intel Xeon).", "LDA permittivity and Born charges by perturbation theory in VASP (24 atoms): 638 s on 16 vCPUs (Intel Xeon).", "LDA relaxation under constant forces in VASP (24 atoms): 218 s on 16 vCPUs (Intel Xeon).", "LDA levels on a fine mesh in VASP (24 atoms): 126 s on 16 vCPUs (Intel Xeon).", "HSE06 single point in VASP, 2 runs (24 atoms): 546 to 667 s each on 32 vCPUs (AMD EPYC).", "dielectric-dependent hybrid single point in VASP (24 atoms): 407 s on 32 vCPUs (AMD EPYC)."]}